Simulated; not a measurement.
{"formula": "Rb2SbF5", "space_group": "Cmcm", "property": "lattice thermal conductivity", "of": {"temperature_K": 300}, "method": {"name": "harmonic phonons by finite displacements in r²SCAN", "program": "Our DFT code for the forces and phonopy 4.13 for the interpolation, with our own scripts for the force constants and sums", "known_error": "In our tests of r²SCAN, 11 of 136 crystals with a measured structure had an imaginary mode, and in 7 crystals whose lowest mode was at 20i to 73i cm⁻¹, VASP's lay within 9 cm⁻¹ of it."}, "notes": ["Wavevectors q are in the reciprocal axes of the conventional cell. After ≡ comes the shortest equivalent one.", "The values leave out spin–orbit coupling.", "The remaining notes are on the crystal's structure and ground state.", "The gap of a halide in r²SCAN is typically 25 to 35% too narrow, by our tests."], "caution": "Some of these results are doubtful; see the notes after them.", "structure": {"cell": {"a": 6.403, "b": 13.658, "c": 6.821}, "sites": [["Rb", "4c", 0, 0.0572, 0.25], ["Rb", "4c", 0, 0.7415, 0.25], ["Sb", "4c", 0, 0.411, 0.25], ["F", "4c", 0, 0.2673, 0.25], ["F", "16h", 0.2317, 0.3829, 0.0417]], "relaxed_in": "r²SCAN", "starting_structure": "a calculated one from the Materials Cloud three-dimensional crystals database, as copied in the data set Massive Atomic Diversity"}, "values": {"conductivity_W_per_m_K": null}, "ground_state": {"method": "r²SCAN", "program": "our DFT code", "energy_above_hull_meV_per_atom": 0, "magnetic_order": "none"}, "notes_on_the_results": {"notes": ["No conductivity was calculated, since the Boltzmann equation needs every phonon to be real.", "There are imaginary modes at 1 of the 6 wavevectors that were calculated. The lowest calculated mode is 17i cm⁻¹ at the zone-boundary point q = (1, 0, 0) ≡ (0, 1, 0). It has 55% of its kinetic energy on F and 43% on Rb. F moves furthest. So the crystal would probably distort at 0 K, unless zero-point motion prevents it. Heat can make such a structure stable, which harmonic phonons can't show."]}, "run_times": {"this_property": ["Our DFT code, r²SCAN single point, 15 runs (16 atoms, 48 k-points): 14 to 32 s each on 4 vCPUs, summing to 5.8 min.", "Our DFT code, r²SCAN single point, 47 runs (32 atoms, 24 k-points): 10 to 20 s each on 16 vCPUs (AMD EPYC), summing to 11 min.", "Our DFT code, r²SCAN DFPT permittivity and Born charges with their ground state (16 atoms, 36 k-points, further k-points of its own for the field's response): 14 s on 16 vCPUs (AMD EPYC).", "phonopy, phonon spectrum and thermal properties from given force constants (16 atoms): 4 s on 4 vCPUs (AMD EPYC).", "phonopy, phonon density of states from given force constants (16 atoms): 2 s on 4 vCPUs (AMD EPYC).", "Together these used 3.4 vCPU-hours."]}}